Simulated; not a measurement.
{"formula": "Nb2B", "space_group": "I4/mcm", "property": "Bader charges", "method": {"name": "r²SCAN, with Bader's analysis of the density", "program": "our DFT code", "known_error": "In our tests on over 100 crystals, our DFT code's and VASP's mean charges of an element differed by 0.01 e in the median, and by about 0.3 e at most, in perchlorates, where our DFT code's match a calculation with all the electrons."}, "notes": ["A Bader charge is not an oxidation state: in a salt it's usually smaller, and in an alloy it also counts how the atoms share the space.", "Our own script averages the atoms' charges, and gives any maximum of the density on a bond between two like atoms of a non-metal or metalloid to those atoms.", "Electrons between the atoms, as in an electride, count as an atom's unless the density has a maximum there."], "values": {"mean_charges_e": {"Nb": 0.71, "B": -1.42}, "mean_basin_volumes_Å3": {"Nb": 14.7, "B": 11.8}}, "structure": {"cell": {"a": 5.797, "c": 4.906}, "sites": [["Nb", "8h", 0.1671, 0.6671, 0], ["B", "4a", 0, 0, 0.25]], "relaxed_in": "r²SCAN", "starting_structure": "a calculated one from the Alexandria database"}, "ground_state": {"method": "r²SCAN", "program": "our DFT code", "energy_above_hull_meV_per_atom": 91, "magnetic_order": "none"}, "run_times": {"this_property": ["Our DFT code, r²SCAN single point with Bader charges (6 atoms, 1,008 k-points): 13 s on 4 vCPUs (AMD EPYC)."]}}